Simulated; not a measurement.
{"fragment": "NH2NH", "formula": "H3N2", "covered_by": "cymene*, 1 in the cell, or 0.6 a nm²", "abbreviations": {"cymene": "p-cymene, C10H14"}, "face": "Ru(0001)", "about": "Part of a network of reactions for the thermal atomic layer deposition of Ru on itself. The slab was cut from the crystal at rev-vdW-DF2's lattice (a = 2.711, c = 4.276 Å), and is 6.4 Å thick, with its lowest 50% of atoms held. In rev-vdW-DF2's tests of this slab with Cl, CO and an adatom, a finer k-mesh than the energies' moved an energy of adsorption by up to 0.01 eV (0.5%), a wider cell (where the site was the same) by 0.01 eV (0.6%), and more held layers by 0.07 eV (3.3%), where the percentages are of those energies' mean size.", "method": "Plane-wave PAW DFT in our DFT code. rev-vdW-DF2 made the structures and vibrations, from starts that learned potentials proposed, and r²SCAN+rVV10, optB88-vdW and RPBE are single points on those structures. optB88-vdW is close kin to rev-vdW-DF2, so their agreement shows little. RPBE has no dispersion, so it binds large fragments too weakly, to the slab and to each other. A star marks what is adsorbed. Energies are electronic, with no zero-point energy unless they say so. PET-MAD ran with D3 dispersion. The slab is Ru100, with its lowest 50 atoms held, in a cell of 1.59 nm² by 25 Å, with a dipole correction. Its k-mesh is 2×2 shifted for structures and 3×3 shifted for energies, which are extrapolated from a Gaussian smearing of 0.2 eV. Each energy had a search for lower electronic states. rev-vdW-DF2's also tested for a magnet, and the other methods have spin only where it found one. In a bond or a structure the slab's atoms are marked (s) and the layer's (l), and z is from the slab's highest atom under the layer alone. Atoms count as bonded within 1.22 times the sum of their covalent radii plus 0.1 Å, and hollows of different stacking aren't told apart. Wavenumbers are with the slab held still, so by the reduced mass the stretch of a bond to one of its atoms is too low, by up to about half where that atom is much the lighter. The layer is held still too, so the stretch of a heavy atom's bond to one of its light atoms can be several times too low. The layer's copies are spectators, and whatever the equation names is added to them. Every structure has that same count, which stay whole on the slab but are arranged anew, and its energy is taken against the layer alone, as its own search arranged it, which needn't be the lowest way. What is added can squeeze the spectators into the rest of a small cell, which can cost more than on a wide face at this coverage. Only a metal atom that is added, bare or in a complex, may bond to spectators, and not if one of its ligands is their like. Any other bond to one counts as another species, and so as another step. Whether such a layer would form, or last at a process's temperature, isn't tested here.", "the_layer_alone_in_rev-vdW-DF2": {"copies_by_their_bonds": {"C to 1 Ru (×5); H to 1 Ru": 1}}, "known_errors": ["Against 9 binding energies of H, O and small molecules on Ru, Rh and Ir, derived from measurements, the mean absolute error was 0.33 eV (29% of the mean size) in rev-vdW-DF2, 0.49 (43%) in r²SCAN+rVV10, 0.33 (29%) in optB88-vdW and 0.29 (25%) in RPBE. In rev-vdW-DF2, all of them were too strong. RPBE's error is mostly that of NH₃ and two alkanes, which it binds too weakly or not at all. In rev-vdW-DF2, 7 differences between them of over 0.2 eV (0.61 on average) were 25% off, and 100% had the right sign. So rev-vdW-DF2 missed our pass mark (0.2 eV and 25%, with differences under 50% off and 85% right in sign). Trends between faces are barely tested. No measured case had a halogen, a precursor or a large ligand, or was on Mo or a compound.", "That check is of clean faces. Among spectators only two values were checked, water's binding among O on Ru and CO's barrier to burning among O on Rh (with 0.44 of a layer, against the measured 0.5), and the mean absolute error was 0.18 eV (20% of the mean size) in rev-vdW-DF2, 0.33 (37%) in r²SCAN+rVV10, 0.18 (21%) in optB88-vdW and 0.27 (30%) in RPBE. These are too few for a pass.", "A lower arrangement may exist. A fragment that is no step's reactant has seldom had such a start.", "Of 161 random states and tops on covered faces, a search twice as long from another seed found one lower by over 0.1 eV for 29 (18%), by 1.12 eV at most, and only a higher one for 25. It found one for 1 of the 2 that had none.", "In 14 random cases with no spin in the narrower cells, VASP's r²SCAN+rVV10 gave the saddles' heights over their two ends within 0.008 eV of this program's on average (1.0% of their mean size), and 0.04 eV at worst."], "search": "The learned potential PET-MAD relaxed 73 starts, and then 32 changes to the lowest. Some were set aside, as it bonded to a spectator (1 start). Another learned potential relaxed the lowest again. DFT relaxed 4 of the proposed structures.", "reaction": "2 NH3(g) → NH2NH* + 1.5 H2(g)", "its_energy_eV": {"covered": {"rev-vdW-DF2": 0.21, "r²SCAN+rVV10": 0.23, "optB88-vdW": 0.23, "RPBE": 1.26, "range": "1.05 eV, 218% of their mean size (0.02 eV without RPBE)", "signs": "agree"}, "clean": {"rev-vdW-DF2": 0.04, "r²SCAN+rVV10": 0.05, "optB88-vdW": 0.08, "RPBE": 1.09}}, "rise_from_the_clean_face_eV": {"rev-vdW-DF2": 0.17, "r²SCAN+rVV10": 0.18, "optB88-vdW": 0.16, "RPBE": 0.17, "range": "0.02 eV, 12% of their mean size (0.02 eV without RPBE)", "signs": "agree"}, "in_rev-vdW-DF2": {"bonded": "N to 2 Ru; N to 1 Ru", "bonded_on_the_clean_face": "N to 2 Ru; N to 1 Ru", "bonds_to_the_slab_Å": {"N1–Ru(s)": [2.11, 2.11], "N3–Ru(s)": [2.17]}, "own_bonds_Å": {"N1–H2": 1.03, "N1–N3": 1.45, "N3–H4": 1.03, "N3–H5": 1.03}, "bader_charge_e": -0.29, "bader_charges_e": {"N1": -0.71, "H2": 0.36, "N3": -0.69, "H4": 0.37, "H5": 0.37}, "work_function_eV": {"the_layer_alone": 4.25, "with_it": 3.79}, "wavenumbers_cm-1": "192 227 344 386 472 605 685 875 1018 1184 1282 1538 3251 3310 3349", "to_the_nearest_spectators_Å": ["H4–H(l) 4.18"], "structure_Å": "N1 0.00 0.00 1.60; H2 -0.53 0.31 2.43; N3 1.21 -0.70 1.98; H4 1.85 -0.09 2.51; H5 1.00 -1.56 2.51; Ru(s) -0.89 -1.04 -0.01; Ru(s) 0.45 1.29 -0.01; Ru(s) 1.87 -1.08 -0.05; H(l) 5.52 -1.72 3.66"}, "notes": ["Some of the clean face's values are from a cell of another width."], "run_times": ["a search for a fragment's layers with the learned potential PET-MAD (244 atoms): 3,726 s on 16 vCPUs (AMD EPYC).", "anneals by molecular dynamics, and relaxations with a learned potential, and not DFT (124 atoms): 136 s on one shared H100.", "relaxations with a learned potential, and not DFT, 2 runs (124 to 129 atoms): 2 s each on one shared H100.", "rev-vdW-DF2 relaxation of a slab in our DFT code, 9 runs (124 to 129 atoms): 252 to 751 s each on 16 vCPUs (AMD EPYC, Intel Xeon).", "a run of our DFT code that needed more memory (124 atoms): 637 s on 16 vCPUs (AMD EPYC).", "rev-vdW-DF2 single point on a slab in our DFT code, with a search for lower electronic states (124 atoms): 344 s on 32 vCPUs (AMD EPYC).", "a search for a fragment's poses with the learned potential PET-MAD (105 atoms): 155 s on 16 vCPUs (AMD EPYC).", "a search for a fragment's poses among spectators with the learned potential PET-MAD (129 atoms): 486 s on 16 vCPUs (AMD EPYC).", "r²SCAN+rVV10 single point on a slab in our DFT code, with a search for lower electronic states, 2 runs (124 to 129 atoms): 345 to 661 s each on 16 vCPUs (AMD EPYC).", "optB88-vdW single point on a slab in our DFT code, with a search for lower electronic states, 2 runs (124 to 129 atoms): 95 to 174 s each on 16 vCPUs (AMD EPYC, Intel Xeon).", "RPBE single point on a slab in our DFT code, with a search for lower electronic states, 2 runs (124 to 129 atoms): 77 to 127 s each on 16 vCPUs (AMD EPYC).", "rev-vdW-DF2 single point on a slab in our DFT code, with a search for lower electronic states, 2 runs (124 to 129 atoms): 85 to 1,770 s each on 16 vCPUs (AMD EPYC, Intel Xeon).", "rev-vdW-DF2 force constants of an adsorbate by finite differences in our DFT code (129 atoms): 2,674 s on 16 vCPUs (Intel Xeon)."]}